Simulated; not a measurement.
{"formula": "Cu4Sn2S5", "space_group": "R-3m", "property": "Mössbauer parameters", "of": {"nucleus": "119Sn"}, "method": {"name": "r²SCAN", "program": "dft", "known_error": "In our tests its isomer shifts missed 27 measured ones by 0.12 mm/s on average, and its splittings were typically a quarter off, and too large for tin(II)."}, "notes": ["The parameters are for atoms at rest. Velocities are for the γ ray of 23.87 keV. The splitting has the sign of eQVzz, for the excited level's tabulated quadrupole moment Q of −132 mb (Stone, IAEA, INDC(NDS)-0833, 2021).", "The isomer shift is against CaSnO₃ or SnO₂, from the density at the nucleus by a straight line that is fitted to the measured shifts of 27 sites. How well it ranks similar crystals hasn't been tested.", "Spin–orbit coupling is left out, which can move the gradients at and beside Sn. In our tests it moved some heavy elements' by next to nothing, and Bi's in Bi₂Se₃ by over half."], "structure": {"cell": {"a": 3.822, "c": 49.237}, "sites": [["Cu", "6c", 0, 0, 0.0903], ["Cu", "6c", 0, 0, 0.1856], ["Sn", "6c", 0, 0, 0.37], ["S", "3a", 0, 0, 0], ["S", "6c", 0, 0, 0.1359], ["S", "6c", 0, 0, 0.26]], "relaxed_in": "r²SCAN", "starting_structure": "a calculated one from the Alexandria database"}, "values": {"sites": {"Sn": {"isomer_shift_mm_per_s": 3.74, "quadrupole_splitting_mm_per_s": -0.03, "Vzz_1e21_V_per_m2": 0.37, "asymmetry": 0, "Vzz_axis": "along c"}}}, "ground_state": {"method": "r²SCAN", "program": "dft", "energy_above_hull_meV_per_atom": 119, "magnetic_order": "none"}, "notes_on_the_results": {"notes": ["By Löwdin's projections, Sn's valence shell holds 1.85 s and 1.69 p electrons, of which the p orbital along the axis of Vzz holds 0.56 electrons, and the two across it 0.56 each on average. These counts move charge from anions to cations, so they compare only between sites with like neighbours, and to about 0.03 electron. In our tests an imbalance of under 0.2 electron followed the gradient poorly. In a few test crystals an s electron was worth about +3.6 mm/s of shift, and a p electron −0.4."]}, "run_times": {"this_property": ["r²SCAN single point with electric field gradients (11 atoms, 1,323 k-points): 21 s on 16 vCPUs (Intel Xeon).", "r²SCAN single point with electric field gradients (11 atoms, 484 k-points): 15 s on 4 vCPUs (AMD EPYC).", "r²SCAN single point (11 atoms, 484 k-points): 19 s on 4 vCPUs (AMD EPYC).", "Together these used 7.9 vCPU-minutes."]}}